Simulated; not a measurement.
{"formula": "Pr2BiO2", "space_group": "I4/mmm", "property": "relaxed structure and formation energy", "method": {"name": "r²SCAN", "program": "our DFT code", "known_error": "On compounds of trivalent lanthanides with 4f in the core in our tests, it missed measured volumes by 1.5% and five formation enthalpies by 0.1 eV per atom on average. Its competing phases and elements may have used any of our builds. Put on one zero, their energies agreed within 0.13 meV per atom in nine of ten, but about one magnetic run in fifty ended in another state."}, "notes": ["A learned potential took the relaxation's first steps, and DFT finished it. No distortion of lower symmetry was looked for, except any that an order of spins or orbitals brings, so the crystal may be unstable against one.", "The values with spin–orbit coupling rest on a further run, with no atom moved. All the others leave it out. The coupling's change in the states at the Fermi level is from a coarse mesh of k-points, which in our tests left it up to 0.06 per eV per atom off.", "The hull is built from a list of measured and predicted phases of these elements, in the same method. Most of those were relaxed by a learned potential and then loosely by DFT, which in a few left the potential's cell as it was.", "The states at the Fermi level are averaged over about 0.1 eV.", "The formation energy is relative to double hcp Pr, rhombohedral Bi and O₂ molecules.", "Our list of phases has no other structure of this formula, so none was compared.", "Pr is calculated as trivalent, with its 4f electrons held in the core, so their moment and levels are left out. Its PAW file is pslibrary's, regenerated with an added f projector that was set by agreement with VASP.", "Holding 4f in the core leaves false steps in formation energy from one lanthanide to the next. In our tests against measurement, and relative to La₂O₃, the sesquioxides in plain r²SCAN are bound too weakly by 0.4 eV for each Pr, 0.25 for Nd and 0.1 for Sm, and too strongly by up to 0.1 for Tb to Er and 0.2 for Tm. Gd's and Lu's, with 4f in the valence, are 0.15 and 0.2 too weak on that scale. The steps are smaller in alloys. The energy above the hull mostly cancels these steps. A frozen 4f shell overstates the lanthanides' contraction.", "Its values with spin–orbit coupling are our DFT code's without it, plus the changes that VASP finds in r²SCAN, since our DFT code can't add it with our PAW files that hold 4f electrons in the core."], "structure": {"cell": {"a": 4.046, "c": 14.095}, "sites": [["Pr", "4e", 0, 0, 0.3353], ["Bi", "2a", 0, 0, 0], ["O", "4d", 0, 0.5, 0.25]], "relaxed_in": "r²SCAN", "before_relaxation": {"source": "a calculated one from the Materials Project", "space_group": "I4/mmm", "cell": {"a": 4.042, "c": 14.087}, "sites": [["Pr", "4e", 0, 0, 0.335], ["Bi", "2a", 0, 0, 0], ["O", "4d", 0, 0.5, 0.25]]}}, "values": {"formation_energy_eV_per_atom": -2.778, "energy_above_hull_meV_per_atom": 0, "band_gap_eV": 0.0, "states_at_fermi_level_per_eV_per_atom": 0.14, "unenhanced_sommerfeld_coefficient_mJ_per_K2_per_mol_of_atoms": 0.33, "density_g_per_cm3": 7.52, "volume_Å3_per_atom": 23.07, "magnetic_order_without_4f_moments": "none", "formation_energy_with_spin_orbit_eV_per_atom": -2.776, "band_gap_with_spin_orbit_eV": 0.0, "states_at_fermi_level_with_spin_orbit_per_eV_per_atom": 0.16, "dimensions_of_bonding": 3, "is_polar": false, "nearest_neighbours_Å": {"Pr–O": 2.35, "Pr–Bi": 3.68}, "neighbours": {"Pr": "4 O at 2.35 Å, 4 Bi at 3.68 Å and 4 Pr at 3.74 Å", "Bi": "8 Pr at 3.68 Å", "O": "4 Pr at 2.35 Å"}, "lowest_mixture_of_other_formulas": [{"formula": "Pr2O3", "space_group": "Ia-3", "share_of_atoms": 0.667, "formation_energy_eV_per_atom": -3.548, "structure_is_from": "the Materials Project"}, {"formula": "PrBi", "space_group": "Fm-3m", "share_of_atoms": 0.267, "formation_energy_eV_per_atom": -1.216, "structure_is_from": "the Materials Project"}, {"formula": "Bi", "share_of_atoms": 0.067}], "energy_above_that_mixture_meV_per_atom": -88}, "notes_on_the_results": {"notes": ["Through its 4 O, Pr shares edges with 4 Pr, and corners with 4 Pr (Pr–O–Pr 119°). That count leaves out Bi.", "The relaxed crystal is itself among the listed phases, one from the Materials Project, and the Materials Project or the COD lists a sample in its space group.", "No lower state came from starting with parallel spins. The first, coarse run had moments, which died in the relaxation."]}, "run_times": {"relaxation_and_ground_state": ["Our DFT code, r²SCAN single point, 5 runs (5 atoms): from 5 s (288 k-points, light settings) to 9 s (800 k-points) on 4 vCPUs (AMD EPYC), summing to 36 s.", "Our DFT code, r²SCAN relaxation, 2 runs (5 atoms, 400 k-points, spin-polarised, 5 steps): 8 s each on 16 vCPUs (AMD EPYC).", "Our DFT code, r²SCAN single point with band energies (5 atoms, 400 k-points, bands at 172 k-points): 12 s on 4 vCPUs (AMD EPYC)."]}}